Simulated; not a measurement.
{"formula": "BaAu2GaAl", "space_group": "I-4m2", "property": "optical response and colour of a metal", "method": {"name": "r²SCAN", "program": "dft", "known_error": "In our tests on 21 metals, its reflectance near 633 nm missed the measured one by 4 percentage points in the median, but by 19 to 28 in copper, TiN and AuAl₂, and in an earlier test by 38 in VN."}, "notes": ["The spectrum is that of independent particles, without local fields or spin–orbit coupling. The free electrons' damping isn't calculated, but taken as 0.1 eV. The transitions between bands are smeared by 0.1 eV, and their lifetimes, which would smooth peaks and dips, are left out.", "A reflectance is a flat surface's at normal incidence, and the colour is that of its mirror reflection in daylight. They and ε are means over polarisations. The film is free-standing and has that mean ε, and the sunlight is AM1.5G. The sphere is far smaller than the wavelength, and a value for a range is a mean over photon energy.", "r²SCAN puts the filled d bands of Au too high, so any transitions from them begin too low, in a true metal by some tenths of an eV.", "The lowest plasmon is taken as the first energy at which ε₁ rises through zero with an ε₂ under 2, or under 5 if that zero is sharp. The strongest peak of energy loss can lie far higher. Over 8 eV ε₁ often grazes zero, so the plasmon can be many eV wide, and another zero could have counted. Its energy hasn't been tested against measurement."], "structure": {"cell": {"a": 4.514, "c": 11.406}, "sites": [["Ba", "2a", 0, 0, 0], ["Au", "4e", 0, 0, 0.3645], ["Ga", "2c", 0, 0.5, 0.25], ["Al", "2d", 0, 0.5, 0.75]], "relaxed_in": "r²SCAN", "starting_structure": "a calculated one from the Alexandria database"}, "values": {"unscreened_plasma_energy_of_free_electrons_eV": 5.21, "least_unscreened_plasma_energy_over_polarisations_eV": 3.77, "polarisation_of_plasmon_and_onset": "across c", "lowest_plasmon_eV": 9.94, "interband_onset_eV": null, "reflectance_percent": {"450 nm": 58, "550 nm": 66, "633 nm": 67, "650 nm": 66}, "permittivity_at_633_nm": {"ε1": -10, "ε2": 26}, "interband_ε2": {"0.5 eV": 21, "0.75 eV": 16, "1 eV": 16, "1.25 eV": 22, "1.5 eV": 24, "2 eV": 24, "3 eV": 8.3, "5 eV": 5.1}, "plasmonic_quality_−ε1/ε2_at_633_nm": 0.4, "colour_CIELAB": {"L*": 85, "a*": -2, "b*": 6, "C*": 6}, "sunlight_absorbed_by_an_opaque_piece_percent": 37, "daylight_through_a_10_nm_film_percent": 23, "width_of_hyperbolic_range_eV": 0.0, "absorption_of_a_small_sphere_in_water_um2_per_um3": {"400 to 700 nm": 19, "700 to 1350 nm": 5.1}, "mean_interband_ε2_from_800_to_2500_nm": 19}, "ground_state": {"method": "r²SCAN", "program": "dft", "energy_above_hull_meV_per_atom": 56, "magnetic_order": "none"}, "notes_on_the_results": {"notes": ["The free electrons' plasma energy is 5.21 eV (5.8 across c and 3.8 along c). The plasmon is given for light polarised across c, where the crystal conducts best. That polarisation's ε₁ first rises through zero at 4.97 eV, but with an ε₂ of 4.5 that is too damped to count as a plasmon. With such a loss a zero counts only if its width is under a fifth of its energy, and this one's width is more than that energy. The lowest zero that is sharp, or has little loss, is the plasmon at 9.94 eV.", "Up to 8 eV, the mean ε₂ of the transitions between bands has local peaks of 30 at 1.8 eV and 5.2 at 5.2 eV. For light polarised across c, the ε₂ of the transitions between bands is already over 1 at 0.3 eV, the lowest energy that is looked at, so no onset is given. A clear window, in which it stays under 1 just above the plasmon, is looked for only where the plasmon lies under 5 eV.", "At 633 nm, depending on the polarisation, it reflects 70% across c and 61% along c, a contrast of 8 points by the unrounded values.", "Between 0.5 and 5 eV, a small sphere of it in water absorbs with its most prominent peak at 4.05 eV, where its cross-section for each volume is 91 μm² per μm³ and ε is −2.4 + 3.8i for the polarisation that absorbs most. The sphere's plasmon needs ε₁ near −3.5 and a small ε₂.", "From 0.91 eV to 1.91 eV, ε₁ is negative for one polarisation and positive for another, and that is the widest of several such stretches. But to count as hyperbolic it has to be larger in size than ε₂ in both, and no such range is 0.05 eV wide. Within that stretch it comes nearest at 1.02 eV, where ε is −9.3 + 23i across c and 5.6 + 13i along c."]}, "run_times": {"this_property": ["r²SCAN single point with independent-particle optics (5 atoms, 512 k-points, 73 bands, k·p interpolation between the k-points): 66 s on 4 vCPUs (Intel Xeon)."]}}